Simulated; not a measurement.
{"formula": "Zr5Sn3", "space_group": "P6_3/mcm", "property": "relaxed structure and ground state", "method": {"name": "vdW-DF-cx", "program": "VASP 6.6.1", "in_general": "The crystal is relaxed with density functional theory in VASP, a plane-wave PAW code, using vdW-DF-cx, a nonlocal van der Waals functional, with spin. DFT starts from a learned potential's guess (PET-MAD or PET-OMat) where that lies near the starting structure, and from the starting structure too where the guess goes far. A few collinear magnetic orders are tried wherever a moment survives, and the relaxation keeps the starting symmetry unless such an order lowers it. All this is at 0 K, for perfectly ordered crystals, without zero-point energy, spin–orbit coupling or a Hubbard U. VASP gives the energies, forces and stresses, and our own optimiser moves the atoms and the cell, with the stress corrected for the finite cutoff."}, "structure": {"cell": {"a": 8.452, "c": 5.734}, "sites": [["Zr", "4d", "1/3", "2/3", 0], ["Zr", "6g", 0.2469, 0, 0.25], ["Sn", "6g", 0.6081, 0, 0.25]], "relaxed_in": "vdW-DF-cx", "starting_structure": "a calculated one from the Materials Project", "before_relaxation": {"space_group": "P6_3/mcm", "cell": {"a": 8.524, "c": 5.798}, "sites": [["Zr", "4d", "1/3", "2/3", 0], ["Zr", "6g", 0.2493, 0, 0.25], ["Sn", "6g", 0.6092, 0, 0.25]]}}, "values": {"volume_Å3_per_atom": 22.17, "density_g_per_cm3": 7.6, "formation_energy_eV_per_atom": -0.624, "band_gap_eV": 0.0, "magnetic_order": "none"}, "notes_on_the_results": {"notes": ["Relaxed Zr₅Sn₃: space group P6_3/mcm, 16 atoms in the primitive cell, 22.17 Å³ per atom, 7.60 g/cm³", "Neighbours: Zr1 has 8 Zr (2 at 2.87 and 6 at 3.55 Å) and 6 Sn at 2.97 Å. Zr2 has 5 Sn (2 at 2.90, 1 at 3.05 and 2 at 3.12 Å) and 10 Zr (8 at 3.55 and 2 at 3.61 Å). Sn has 9 Zr at 2.90 to 3.12 Å and 2 Sn at 3.40 Å.", "Formation energy: −0.624 eV per atom, from hcp Zr (space group P6_3/mmc) and white Sn (space group I4_1/amd; vdW-DF-cx puts this form 56 meV per atom lower than grey Sn).", "Magnetism: no moments. No lower state came from starting with parallel spins.", "Band gap (vdW-DF-cx): none, so it is a metal. The density of states at the Fermi level, averaged over about 0.1 eV, is 0.52 per eV per atom."]}, "run_times": {"this_calculation": ["VASP, vdW-DF-cx single point, 4 runs (16 atoms): from 93 s (36 k-points, spin-polarised, light settings) to 3.2 min (175 k-points) on 32 vCPUs, summing to 9.6 min.", "The learned potential PET-OMat, finite-difference Hessian to precondition DFT's relaxation, 2 runs (16 atoms): 12 to 14 s each on 4 vCPUs (AMD EPYC).", "VASP, vdW-DF-cx relaxation, 2 runs (16 atoms): 6.2 min (80 k-points, 4 steps) and 6.7 min (175 k-points, 3 steps) on 32 vCPUs.", "VASP, vdW-DF-cx single point with band energies (16 atoms, 175 k-points, bands at 64 k-points): 7.6 min on 32 vCPUs (Intel Xeon).", "Together these used 16 vCPU-hours."]}}